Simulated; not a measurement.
{"formula": "Li2CuCdF6", "space_group": "C2/c", "property": "electric field gradients and quadrupole couplings", "method": {"name": "r²SCAN+U (U = 3 eV on Cu)", "program": "dft", "known_error": "In our tests on 74 crystals, none a known magnet or with a U, 83 quadrupole couplings lay typically 10% from the measured ones, but small ones can be far off, and in four salts with nearly degenerate d orbitals Fe's Mössbauer splittings were mostly 1.6 to 3 times too large."}, "notes": ["The gradients are for atoms at rest. Vzz is the tensor's principal value of largest size. A coupling is the size of eQVzz/h, for the isotope's tabulated quadrupole moment Q (Stone, IAEA, INDC(NDS)-0833, 2021). A site's number counts its element's sites in the structure's order.", "The gradients are those of the magnetic state, whose order, uneven filling of the orbitals or slight distortion can give a site a gradient or an asymmetry that the structure's symmetry forbids. Where it makes a site's atoms differ, the largest is given. An NQR line leaves out the hyperfine field of that order, which would split it.", "The remaining notes are on the crystal's structure and ground state.", "In our tests on five chlorides and bromides, the gap in r²SCAN with a U was up to 1.5 eV too narrow. We have tested no fluoride, whose gap may be several eV too narrow.", "r²SCAN+U can choose the wrong magnetic order, or give one to a crystal that really has none."], "caution": "Some of these results are doubtful; see the notes after them.", "values": {"sites": {"Li": {"Vzz_1e21_V_per_m2": -0.101, "asymmetry": 0.09, "isotope": "7Li", "quadrupole_coupling_size_MHz": 0.097, "highest_NQR_line_MHz": 0.049}, "Cu": {"Vzz_1e21_V_per_m2": 26.4, "asymmetry": 0.34, "Vzz_axis": "towards a neighbouring F", "isotope": "63Cu", "quadrupole_coupling_size_MHz": 141, "highest_NQR_line_MHz": 71.6}, "Cd": {"Vzz_1e21_V_per_m2": 7.71, "asymmetry": 0.01}, "F1": {"Vzz_1e21_V_per_m2": 7.75, "asymmetry": 1.0}, "F2": {"Vzz_1e21_V_per_m2": -2.77, "asymmetry": 0.31}, "F3": {"Vzz_1e21_V_per_m2": 6.14, "asymmetry": 0.45}}}, "structure": {"cell": {"a": 9.588, "b": 9.285, "c": 5.484, "beta": 100.24}, "sites": [["Li", "8f", 0.1881, 0.079, 0.3023], ["Cu", "4e", 0, 0.7962, 0.25], ["Cd", "4e", 0, 0.3961, 0.25], ["F", "8f", 0.103, 0.2194, 0.0765], ["F", "8f", 0.1141, 0.4078, 0.639], ["F", "8f", 0.1491, 0.0899, 0.6236]], "relaxed_in": "r²SCAN+U (U = 3 eV on Cu)", "starting_structure": "a calculated one from the Alexandria database"}, "ground_state": {"method": "r²SCAN+U", "program": "dft", "energy_above_hull_meV_per_atom": 66, "magnetic_order": "ferromagnetic", "kind_of_order_is_decided_in_this_method": false}, "notes_on_the_results": {"notes": ["By Löwdin's projections, Cu's d orbitals hold 9.14 electrons, and dxy + dx²−y² − (dxz + dyz)/2 − dz² is +0.78, with z along the axis of Vzz. These counts move charge from anions to cations, so they compare only between sites with like neighbours, and to about 0.03 electron. A positive imbalance makes Vzz more positive, but uneven p orbitals, which aren't counted, often outweigh it.", "Where the asymmetry is near 1, Vzz's sign and axis say little.", "The remaining notes are on the crystal's structure and ground state.", "The magnetic order is undecided, since the lowest states are too close to rank with confidence.", "The gap depends on the order: in r²SCAN+U and on the same k-points, another state, with opposed spins and no net moment, has a gap that is 0.08 eV wider.", "The electrons with a U may settle in several states, and this is the lowest that a search found in this cell."]}, "run_times": {"this_property": ["r²SCAN+U single point with electric field gradients (20 atoms, 180 k-points, spin-polarised): 26 s on 16 vCPUs (Intel Xeon).", "r²SCAN+U single point (20 atoms, 180 k-points, spin-polarised): 45 s on 16 vCPUs (Intel Xeon).", "Together these used 19 vCPU-minutes."]}}